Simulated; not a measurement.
{"series": "Decomposition of MOBr2 in the gas", "what_changes": "the metal M", "about": "These values are gathered from the members' own records, and the series may have further members that aren't given here. A pair of members is compared in the methods that have both. The methods disagree on it if two put it in opposite orders, each by more than any stated margin, and it's otherwise too close to tell if one is within that margin. Signs are counted likewise. A percentage is null where the mean size is within the margin. Agreement between methods doesn't show that they're right.", "quantities": [{"quantity": "log10 of the forward rate per second of the first step of decomposition, or of a ceiling on it, at 300 °C", "methods_and_checks": ["Single points in Gaussian bases in the DFT code, on PBE0-D3(BJ) structures, for the single steps that a search with the learned potential OrbMol-v2 found likeliest. Saddles have transition-state theory's rates, and bonds that break without one a ceiling, from rejoining at every collision. The rates are for 10 Pa of the vapour in 100 Pa of N2, and are forward ones alone, so less is lost where the products rejoin. Surfaces, chains and routes of several steps aren't counted, and can be far faster. Against 5 measured rates of silanes' and aluminium alkyls' eliminations at high pressure, the rates were off by a mean factor of 18.1 in ωB97M-V, 19.8 in PBE0-D3(BJ) and 86.0 in r²SCAN-D4. As free-energy barriers, in ωB97M-V, 8 differences between them of over 0.2 eV (0.68 on average) were 29% off, and 100% had the right sign. So ωB97M-V missed our pass mark (tenfold, with differences under 50% off and 85% right in sign). No transition metal's rate was checked, nor the slowing at low pressure."], "members": [{"member": "MoOBr2", "note": "In ωB97M-V at 300 °C the fastest is MoOBr2 → MoOBr + Br, which has only a ceiling. It's for single molecules, with no oligomer counted.", "ωB97M-V": -19.4, "PBE0-D3(BJ)": -20.1, "r²SCAN-D4": -20.7, "ωB97M(2)": -20.4, "CCSD(T)": -19.7}, {"member": "WOBr2", "note": "In ωB97M-V at 300 °C the fastest is WOBr2 → WOBr + Br, which has only a ceiling. It's for single molecules, with no oligomer counted. Its own record has doubts.", "ωB97M-V": -21.2, "PBE0-D3(BJ)": -21.7, "r²SCAN-D4": -22.4, "ωB97M(2)": -22.1, "CCSD(T)": -21.5}], "agreement": {"margin": 0.5, "all methods": {"on_each_member's_sign": {"agree": 2, "disagree": 0}, "on_each_pair's_order": {"agree": 1, "disagree": 0}}, "PBE0-D3(BJ) against ωB97M-V": {"on_each_member's_sign": {"agree": 2, "disagree": 0}, "on_each_pair's_order": {"agree": 1, "disagree": 0}, "mean_difference": -0.6, "mean_absolute_difference_as_percent_of_the_mean_size": 3.0, "mean_absolute_difference_in_changes_between_members_as_percent_of_their_mean_size": 11.1}, "r²SCAN-D4 against ωB97M-V": {"on_each_member's_sign": {"agree": 2, "disagree": 0}, "on_each_pair's_order": {"agree": 1, "disagree": 0}, "mean_difference": -1.25, "mean_absolute_difference_as_percent_of_the_mean_size": 6.2, "mean_absolute_difference_in_changes_between_members_as_percent_of_their_mean_size": 5.6}, "ωB97M(2) against ωB97M-V": {"on_each_member's_sign": {"agree": 2, "disagree": 0}, "on_each_pair's_order": {"agree": 1, "disagree": 0}, "mean_difference": -0.95, "mean_absolute_difference_as_percent_of_the_mean_size": 4.7, "mean_absolute_difference_in_changes_between_members_as_percent_of_their_mean_size": 5.6}, "CCSD(T) against ωB97M-V": {"on_each_member's_sign": {"agree": 2, "disagree": 0}, "on_each_pair's_order": {"agree": 1, "disagree": 0}, "mean_difference": -0.3, "mean_absolute_difference_as_percent_of_the_mean_size": 1.5, "mean_absolute_difference_in_changes_between_members_as_percent_of_their_mean_size": 0.0}}}]}